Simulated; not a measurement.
{"formula": "CaCu2F6", "space_group": "I4/mmm", "property": "Bader charges", "method": {"name": "r²SCAN+U (U = 3 eV on Cu), with Bader's analysis of the density", "program": "our DFT code", "known_error": "In our tests on over 100 crystals, our DFT code's and VASP's mean charges of an element differed by 0.01 e in the median, and by about 0.3 e at most, in perchlorates, where our DFT code's match a calculation with all the electrons."}, "notes": ["A Bader charge is not an oxidation state: in a salt it's usually smaller, and in an alloy it also counts how the atoms share the space.", "Our own script averages the atoms' charges, and gives any maximum of the density on a bond between two like atoms of a non-metal or metalloid to those atoms.", "The remaining notes are on the crystal's structure and ground state.", "In our tests on five chlorides and bromides, the gap in r²SCAN with a U was up to 1.5 eV too narrow. We have tested no fluoride, whose gap may be several eV too narrow.", "r²SCAN+U can choose the wrong magnetic order, or give one to a crystal that really has none."], "values": {"mean_charges_e": {"Ca": 1.75, "Cu": 1.42, "F": -0.76}, "mean_basin_volumes_Å3": {"Ca": 12.2, "Cu": 8.4, "F": 13.3}}, "structure": {"cell": {"a": 4.222, "c": 12.369}, "sites": [["Ca", "2a", 0, 0, 0], ["Cu", "4d", 0, 0.5, 0.25], ["F", "4e", 0, 0, 0.2412], ["F", "8g", 0, 0.5, 0.1011]], "relaxed_in": "r²SCAN+U (U = 3 eV on Cu)", "starting_structure": "a calculated one from the Alexandria database"}, "ground_state": {"method": "r²SCAN+U", "program": "our DFT code", "energy_above_hull_meV_per_atom": 77, "magnetic_order": "antiferromagnetic"}, "notes_on_the_results": {"notes": ["The remaining notes are on the crystal's structure and ground state.", "Another structure of this formula, one from Alexandria in space group C2/m, lies 32 meV per atom below the crystal."]}, "run_times": {"this_property": ["Our DFT code, r²SCAN+U single point with Bader charges (18 atoms, 200 k-points, spin-polarised): 19 s on 16 vCPUs (AMD EPYC)."]}}